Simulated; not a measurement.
{"material": "amorphous SiO₂/largely crystalline HfO₂ with an oxide layer of 50% Ca and 50% La", "family": "dipole layers between amorphous silica and largely crystalline hafnia", "design": {"dopant": "Ca", "codopant": "La", "share": 50}, "added_cations_1e14_per_cm2": {"Ca": 3.63, "La": 3.63}, "method": "Learned potentials made this structure. NEP89 quenched the two films, and PET-MAD relaxed them, and then, with every mass set to 25 u, melted the middle of the stack at 5000 K, held it at 3200 K for 4.5 ps, cooled it to 1400 K in 9 ps and then to 100 K, and relaxed it. r²SCAN at 500 eV (PAW, Γ point, dipole correction) then relaxed it for up to 12 steps, towards 0.12 eV/Å. Atoms tagged 0 stayed where the potentials put them, and those tagged 2 moved as one body. The undoped stacks' and crystalline oxides' values were calculated beforehand in the DFT code, with the same PAW files. A threshold shift is the vacuum step of a blank, which is the same stack with a layer of HfO₂, less this stack's.", "check_against_measurements": "This method missed its check: for six elements, differences between mean shifts were 0.32 V off, where 0.25 was allowed and predicting no change gives 0.44. That supports a large change's direction, and not its size. The other quantities are unchecked. No measured shift was compared for Ca.", "limits": "There is no silicon channel, gate metal or fixed charge, and the layer was put at the interface by hand. The potentials have no explicit long-range electrostatics. PET-MAD's energies favour large dipoles more than r²SCAN's do, so it probably exaggerates differences between layers. The slab's free faces can set its gap. The melt's height is fixed by an assumed volume for each oxide, which the added thickness mostly repeats.", "note": "This is one small glass. Its step scatters from glass to glass by 0.6 to 1.2 V, depending on the layer, so only the mean of many is a prediction. A state's shares are as the DFT code divides it among the atoms, and another division would give other shares.", "zero_of_the_shifts": "The blank only adds HfO₂ to HfO₂, which should shift nothing, yet its vacuum step lies 0.26 ± 0.05 V from that of the stack with no layer, for an unknown cause. So the zero of these shifts is unsure by about that much, and those from the blank were mostly more negative than the measured ones.", "threshold_shift_of_all_cells_V": {"mean": -0.722, "standard_error": 0.076, "cells": 127, "mean_from_the_stack_with_no_layer": -0.454}, "r2SCAN": {"vacuum_step_hafnia_less_silica_eV": -1.474, "slab_gap_eV": 3.466, "highest_filled_state_shares": {"Si": 0.03, "O": 0.95, "Hf": 0.0, "Ca": 0.01, "La": 0.0}, "lowest_empty_state_shares": {"Si": 0.0, "O": 0.47, "Hf": 0.52, "Ca": 0.0, "La": 0.0}, "threshold_shift_V": -0.066, "largest_force_left_eV_per_angstrom": 0.09, "dopants": {"Ca": {"effective_coordination_number": 4.73, "oxygen_bond_angstrom": 2.339, "share_of_its_oxygens_on_Si": 1.0, "share_of_its_oxygens_on_Hf": 0.19}, "La": {"effective_coordination_number": 6.29, "oxygen_bond_angstrom": 2.478, "share_of_its_oxygens_on_Si": 0.38, "share_of_its_oxygens_on_Hf": 0.83}}, "Si_O_Si_bridges": 37, "oxygens_on_one_Si": 22, "O_O_bonds": 0}, "structure_from_the_learned_potentials": {"cell_angstrom": [10.5, 10.5, 30.0], "elements": "Si O Si O O O O Si Si Si O Si Si O O O O O Si O O O Si Si O O Si O O Si Si O Si O O O O O Si O O Si O O O O O Si Si O O O O Si Si O O O O O O Si Si O O O O Si O Si O O O Hf Hf O Hf Hf O Hf Hf O O O O O O O O O Hf Hf Hf O O O O O O O Hf Hf Hf Hf O O O O Hf O O O Hf O O Hf O O O O O Hf O O O O O Hf O O O O Hf O Hf Hf Hf Hf O O O O O Hf Ca Ca O Ca O La La O La O O O Ca La O O O O", "tags": "111110010000110110011101010101100001001110000101001011000001110010111011222111211211211111222111121211121212111112122212112122121112111112111221111111111111111111", "positions_angstrom": [[8.034, 5.27, 9.721], [9.059, 9.803, 14.786], [3.732, 1.937, 16.306], [2.623, 2.661, 15.382], [7.25, 0.278, 10.225], [4.228, 0.771, 6.423], [3.615, 0.023, 8.777], [10.351, 6.506, 10.613], [8.544, 1.323, 6.539], [1.654, 8.799, 7.043], [7.317, 7.693, 6.52], [6.32, 3.353, 6.575], [6.638, 9.921, 11.485], [9.189, 4.15, 9.365], [10.498, 6.438, 8.964], [6.857, 4.336, 10.257], [8.666, 6.341, 10.777], [3.289, 8.769, 6.874], [4.272, 9.977, 7.392], [9.661, 6.797, 15.23], [0.848, 0.675, 15.266], [1.838, 8.446, 15.328], [1.027, 1.058, 6.254], [5.83, 3.229, 9.602], [3.034, 5.487, 8.44], [5.794, 2.127, 10.75], [7.544, 6.204, 7.162], [0.487, 7.692, 11.412], [8.376, 9.32, 8.403], [5.718, 2.053, 12.359], [0.025, 3.758, 10.269], [3.107, 3.1, 7.549], [0.102, 6.146, 7.384], [7.594, 2.522, 5.99], [7.888, 10.376, 6.123], [10.389, 2.434, 11.193], [9.104, 5.886, 6.856], [1.35, 9.315, 8.585], [3.225, 7.983, 14.609], [9.833, 0.051, 10.231], [0.28, 5.036, 11.211], [2.081, 4.222, 8.084], [1.308, 1.248, 7.86], [0.946, 4.78, 7.077], [2.177, 1.953, 5.476], [1.04, 4.446, 14.386], [8.712, 1.345, 8.183], [8.224, 6.081, 14.951], [7.343, 9.203, 7.123], [6.665, 4.953, 6.582], [3.543, 8.602, 19.969], [1.139, 9.95, 5.996], [3.187, 6.342, 14.638], [3.806, 5.443, 9.942], [8.544, 0.18, 9.307], [5.803, 9.532, 7.515], [6.145, 2.661, 8.053], [0.892, 7.412, 6.734], [7.179, 6.339, 8.741], [6.227, 0.511, 12.69], [1.309, 3.547, 9.334], [0.262, 0.856, 11.253], [2.012, 0.276, 8.971], [4.918, 3.121, 5.738], [5.16, 1.866, 15.531], [10.025, 1.533, 5.894], [1.749, 0.6, 10.552], [9.982, 0.518, 14.328], [4.428, 3.955, 9.728], [3.613, 2.255, 6.249], [4.731, 6.721, 10.128], [5.312, 9.092, 11.188], [2.006, 9.642, 22.675], [9.012, 7.971, 23.806], [0.273, 5.534, 22.197], [1.785, 0.211, 18.71], [8.942, 2.607, 21.651], [1.491, 9.859, 16.844], [9.021, 4.545, 22.703], [6.717, 3.263, 15.236], [5.312, 7.618, 19.861], [7.263, 6.726, 23.933], [6.667, 2.99, 13.252], [7.312, 1.269, 21.501], [5.51, 1.579, 23.38], [8.672, 4.402, 18.81], [0.434, 8.741, 20.222], [7.259, 6.52, 20.165], [3.839, 2.556, 17.79], [6.574, 4.041, 17.38], [3.753, 0.243, 23.212], [7.254, 0.243, 23.224], [5.509, 7.979, 23.799], [5.531, 6.544, 18.157], [3.831, 3.684, 21.027], [8.624, 9.656, 19.562], [3.555, 5.211, 17.06], [3.764, 9.165, 24.516], [7.533, 1.412, 17.109], [9.013, 1.575, 23.396], [10.401, 0.18, 19.495], [4.964, 6.214, 16.103], [3.367, 4.284, 18.831], [3.773, 5.538, 22.196], [0.036, 6.077, 20.242], [2.011, 1.579, 23.378], [3.338, 0.33, 16.487], [2.001, 7.072, 21.999], [7.461, 5.84, 18.093], [3.73, 1.188, 21.363], [9.3, 2.065, 19.547], [5.946, 9.22, 18.933], [2.071, 2.656, 21.598], [5.523, 4.551, 22.692], [8.885, 7.274, 18.142], [0.252, 0.241, 23.223], [5.503, 7.071, 21.993], [3.762, 6.724, 23.936], [3.742, 6.024, 20.146], [0.258, 9.161, 24.524], [7.675, 6.557, 13.537], [7.424, 2.625, 18.604], [7.252, 9.164, 24.524], [7.124, 6.605, 16.152], [2.022, 4.549, 22.694], [0.263, 6.72, 23.942], [7.292, 3.732, 21.054], [7.278, 5.535, 22.195], [0.216, 3.649, 21.21], [3.392, 8.754, 13.232], [5.366, 4.684, 14.88], [5.511, 9.644, 22.664], [0.546, 2.886, 15.404], [5.743, 2.135, 19.584], [0.161, 4.143, 19.122], [9.122, 7.804, 20.052], [5.591, 2.613, 21.588], [2.009, 7.974, 23.804], [1.688, 5.457, 18.667], [8.324, 4.486, 15.271], [0.357, 1.095, 21.366], [9.015, 7.068, 21.998], [9.006, 9.638, 22.678], [1.933, 7.401, 19.734], [3.237, 8.227, 11.056], [6.489, 7.082, 11.646], [1.671, 8.024, 17.85], [9.432, 8.151, 13.173], [9.415, 2.025, 14.509], [7.955, 9.586, 17.096], [4.172, 0.314, 19.081], [4.57, 8.172, 15.55], [3.159, 4.272, 13.375], [10.108, 10.222, 17.49], [4.172, 2.14, 12.832], [1.882, 3.013, 19.509], [4.348, 0.151, 14.031], [1.163, 6.169, 16.238], [7.761, 8.919, 11.996], [2.983, 5.384, 11.346], [0.064, 0.287, 12.759], [0.308, 3.771, 17.126]]}, "structure_after_r2SCAN": {"cell_angstrom": [10.5, 10.5, 30.0], "elements": "Si O Si O O O O Si Si Si O Si Si O O O O O Si O O O Si Si O O Si O O Si Si O Si O O O O O Si O O Si O O O O O Si Si O O O O Si Si O O O O O O Si Si O O O O Si O Si O O O Hf Hf O Hf Hf O Hf Hf O O O O O O O O O Hf Hf Hf O O O O O O O Hf Hf Hf Hf O O O O Hf O O O Hf O O Hf O O O O O Hf O O O O O Hf O O O O Hf O Hf Hf Hf Hf O O O O O Hf Ca Ca O Ca O La La O La O O O Ca La O O O O", "tags": "111110010000110110011101010101100001001110000101001011000001110010111011222111211211211111222111121211121212111112122212112122121112111112111221111111111111111111", "positions_angstrom": [[8.056, 5.239, 9.701], [8.767, 10.111, 14.66], [3.392, 2.219, 16.101], [2.306, 2.927, 15.147], [7.251, 0.448, 10.196], [4.228, 0.771, 6.423], [3.615, 0.023, 8.777], [10.345, 6.504, 10.614], [8.544, 1.323, 6.539], [1.654, 8.799, 7.043], [7.317, 7.693, 6.52], [6.32, 3.353, 6.575], [6.558, 10.118, 11.447], [9.236, 4.166, 9.297], [10.498, 6.438, 8.964], [6.946, 4.24, 10.238], [8.671, 6.309, 10.76], [3.289, 8.769, 6.874], [4.272, 9.977, 7.392], [9.318, 7.066, 15.084], [0.543, 0.989, 15.143], [1.467, 8.75, 15.072], [1.027, 1.058, 6.254], [5.818, 3.255, 9.58], [3.034, 5.487, 8.44], [5.595, 2.142, 10.689], [7.544, 6.204, 7.162], [0.408, 7.715, 11.424], [8.376, 9.32, 8.403], [5.508, 2.186, 12.302], [0.033, 3.761, 10.227], [3.107, 3.1, 7.549], [0.102, 6.146, 7.384], [7.594, 2.522, 5.99], [7.888, 10.376, 6.123], [10.364, 2.431, 11.132], [9.104, 5.886, 6.856], [1.35, 9.315, 8.585], [2.857, 8.292, 14.35], [9.854, 0.01, 10.184], [0.312, 5.028, 11.188], [2.081, 4.222, 8.084], [1.308, 1.248, 7.86], [0.946, 4.78, 7.077], [2.177, 1.953, 5.476], [0.77, 4.762, 14.2], [8.712, 1.345, 8.183], [7.899, 6.341, 14.751], [7.343, 9.203, 7.123], [6.665, 4.953, 6.582], [3.174, 8.98, 19.729], [1.139, 9.95, 5.996], [2.876, 6.653, 14.391], [3.862, 5.622, 9.849], [8.544, 0.18, 9.307], [5.803, 9.532, 7.515], [6.145, 2.661, 8.053], [0.892, 7.412, 6.734], [7.179, 6.339, 8.741], [6.077, 0.664, 12.666], [1.35, 3.534, 9.346], [0.241, 0.858, 11.201], [2.012, 0.276, 8.971], [4.918, 3.121, 5.738], [4.843, 2.101, 15.402], [10.025, 1.533, 5.894], [1.745, 0.61, 10.546], [9.739, 0.77, 14.151], [4.522, 4.148, 9.746], [3.613, 2.255, 6.249], [4.747, 6.931, 9.878], [5.261, 9.261, 11.099], [1.627, 10.052, 22.425], [8.633, 8.381, 23.555], [-0.106, 5.944, 21.947], [1.436, 0.554, 18.5], [8.573, 3.019, 21.41], [1.163, 10.168, 16.652], [8.642, 4.955, 22.452], [6.395, 3.512, 15.148], [4.94, 8.01, 19.592], [6.883, 7.136, 23.683], [6.417, 3.173, 13.181], [6.942, 1.679, 21.256], [5.131, 1.989, 23.13], [8.321, 4.843, 18.528], [0.067, 9.13, 19.97], [6.879, 6.919, 19.917], [3.452, 2.902, 17.557], [6.121, 4.475, 17.246], [3.374, 0.653, 22.962], [6.875, 0.653, 22.974], [5.13, 8.389, 23.549], [5.155, 6.979, 17.879], [3.452, 4.086, 20.787], [8.258, 10.09, 19.367], [3.192, 5.574, 16.837], [3.385, 9.575, 24.265], [7.214, 1.992, 16.792], [8.633, 1.985, 23.145], [10.061, 0.569, 19.273], [4.606, 6.533, 15.842], [3.0, 4.629, 18.594], [3.394, 5.948, 21.945], [-0.342, 6.491, 19.993], [1.632, 1.989, 23.127], [3.007, 0.618, 16.326], [1.622, 7.482, 21.748], [7.08, 6.268, 17.838], [3.364, 1.599, 21.131], [8.946, 2.497, 19.299], [5.589, 9.618, 18.682], [1.691, 3.067, 21.357], [5.144, 4.961, 22.442], [8.447, 7.764, 17.895], [-0.128, 0.651, 22.972], [5.124, 7.481, 21.743], [3.383, 7.134, 23.686], [3.381, 6.41, 19.893], [-0.121, 9.571, 24.274], [7.421, 6.74, 13.302], [7.063, 3.089, 18.389], [6.873, 9.574, 24.274], [6.754, 6.936, 15.875], [1.642, 4.959, 22.444], [-0.116, 7.13, 23.692], [6.922, 4.142, 20.787], [6.898, 5.945, 21.945], [-0.157, 4.061, 20.977], [3.05, 9.069, 12.984], [5.003, 4.93, 14.717], [5.132, 10.054, 22.413], [0.238, 3.194, 15.168], [5.379, 2.535, 19.348], [-0.215, 4.491, 18.868], [8.744, 8.224, 19.812], [5.214, 3.019, 21.339], [1.629, 8.384, 23.554], [1.321, 5.793, 18.452], [7.978, 4.768, 15.173], [-0.033, 1.51, 21.131], [8.636, 7.478, 21.747], [8.627, 10.048, 22.428], [1.566, 7.756, 19.493], [3.212, 8.372, 10.884], [6.502, 7.296, 11.34], [1.302, 8.345, 17.618], [9.354, 8.371, 13.088], [9.217, 2.295, 14.14], [7.641, 9.975, 16.874], [3.808, 0.693, 18.879], [4.199, 8.527, 15.296], [2.926, 4.491, 13.19], [9.771, 10.58, 17.294], [3.956, 2.287, 12.733], [1.507, 3.354, 19.285], [4.149, 0.294, 13.948], [0.868, 6.46, 16.002], [7.71, 9.123, 11.904], [3.017, 5.714, 11.235], [-0.048, 0.317, 12.698], [-0.012, 4.077, 16.895]]}, "run_times": ["melt and quench of 2 cells with the learned potential PET-MAD, 64 runs (162 atoms): 2,109 to 5,651 s each on 4 vCPUs (AMD EPYC, Intel Xeon).", "r²SCAN relaxation, 128 runs (162 atoms): 99 to 1,797 s each on 16 vCPUs (AMD EPYC, Intel Xeon).", "HSE06 single point, 4 runs (162 atoms): 420 to 709 s each on 16 vCPUs (AMD EPYC)."]}